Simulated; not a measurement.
{"capacitor": "A film of tetragonal (P4mm) BaTiO₃ (001), 17 cation planes thick, ending in TiO₂, at the polar bulk's lattice, between LaO-ended LaNiO₃(001) electrodes", "model": "It's a periodic stack at 0 K, which starts as one domain with abrupt, coherent interfaces, though the search may move their outermost anions. One slab of the electrode joins the film's top to the next image's bottom, which shorts the capacitor. The cell's area is 15.7 Å², each plane has 1 of the film's cations, and the electrodes are strained onto it. All but three planes at each face of the film move sideways as one, so in its middle the octahedra can't tilt, nor the film polarise in its plane. Each electrode is centred on the fourfold axis of a simple perovskite's cell, and the stack is held to whatever symmetry it has.", "method": "Plane-wave PAW DFT in VASP 6.6.1 at 520 eV, with 6 irreducible k-points, Gaussian smearing of 0.15 eV and no spin. For each face the learned potential PET-MAD proposed structures, from the registries that keep a simple perovskite's fourfold axis, at one orientation of the electrode. The whole stack's atoms and its third cell vector were then relaxed in r²SCAN+rVV10, with PET-MAD proposing the steps. Every other method is a single point on that structure. A barrier is the distance from the Fermi level to the film's band edge, extrapolated to its outermost cations along the straight line of the electrostatic potential at its middle's atoms, whose slope is the field. In a polar (001) fluorite that line is fitted with a tail from each face, which falls to 31% a plane, so its field is the one that the middle would have without the faces' distortions. r²SCAN+rVV10's edges are those of a crystal that repeats the film's middle, on a Γ-centred mesh and without spin–orbit coupling. Each other method's edges are those, moved by its difference from r²SCAN+rVV10 in the bulk. r²SCAN+rVV10, PBEsol, LDA and RPBE, whose gaps are too small, are each self-consistent in the whole stack. The values with HSE06's edges keep r²SCAN+rVV10's potential and Fermi level in the stack. Here HSE06 is also self-consistent in the whole stack, electrode included, on a coarser mesh of 3 irreducible k-points, of 4×4, with its exact exchange on 2×2. Its difference from r²SCAN+rVV10 on that mesh is added to r²SCAN+rVV10's values on the usual one. A hybrid isn't reliable in metals, so neither HSE06 value is a reference for the other. As a second code, Quantum ESPRESSO 7.5 repeats PBEsol on the same structure and k-points, with PseudoDojo's norm-conserving pseudopotentials at 84 Ry.", "known_errors": "These ideal interfaces miss our marks against measured ones, which are rough, oxidised and full of defects. Our 52 barriers with HSE06's edges are a mean of 0.6 eV (28%) off, counting three that we couldn't calculate as wholly wrong, and their changes between electrodes 0.47 eV (94%), with 71% of signs right. In GaN the Fermi level always came out too near the valence band, by up to 1.2 eV. In our own tests, HSE06 in the whole stack differed from its edges alone by a mean of 0.15 eV, and by up to 0.7 (25%). An electrode twice as thick moved two stacks' barriers by up to 0.07 eV (3%), and Quantum ESPRESSO matched VASP's PBEsol barriers to a mean of 0.01 eV (under 1%). Faces of nearly the same energy can have very different barriers, and the search can miss a lower one. Between HfO₂, Hf₀.₅Zr₀.₅O₂ and ZrO₂ on one electrode, beyond the usual shift between those films, 30% of the barriers differed by over 0.25 eV (14% of their mean), and the worst by 2.5 eV, which can reverse the change on switching. So such a difference may come from the face that was found, and not from the film or electrode.", "numerical_checks": "The relaxation took 7 DFT points, and left a largest force of 0.055 eV/Å. A single point with spin ended with moments of up to 1.24 µB, on Ni, and an energy 0.235 eV a cell lower. A finer k-mesh moves PBEsol's barriers by up to 0.097 eV (5.3% of its gap), and the voltage across the film from -0.838 to -0.684 V (by 18%). Spin moves r²SCAN+rVV10's barriers by up to 0.015 eV (0.7% of its gap), and the voltage across the film from -0.708 to -0.687 V (by 3%).", "doubts": ["Some of these results are doubtful; see the notes after them."], "the_film's_bulk": {"lattice": "stress-free", "atoms_in_its_cell": 5, "that_cell's_r²SCAN+rVV10_edges_A": [3.965, 3.965, 4.061], "angles_deg": [90.0, 90.0, 90.0], "gaps_eV": {"r²SCAN+rVV10": 2.23, "PBEsol": 1.83, "LDA": 1.78, "RPBE": 1.91, "TASK": 2.62, "HSE06": 3.33}, "the_polar_phase's_r²SCAN+rVV10_polarisation_across_the_film_uC_per_cm2": 34.4, "its_PBEsol_optical_permittivity": 5.65}, "the_electrodes": {"crystal": "cubic perovskite LaNiO₃", "face": "LaO-ended LaNiO₃(001)", "r²SCAN+rVV10_bulk_a_b_c_A": [3.795, 3.795, 3.795], "principal_strains_to_fit_the_film_percent": [4.5, 4.5], "atomic_planes": 7, "atoms_in_its_first_plane": {"La": 1, "O": 1}}, "outcome_polarised_upwards": "It stays polar, with 56% of the bulk's polarisation across its middle.", "barriers_on_the_coarser_mesh_eV": {"r²SCAN+rVV10": {"for_electrons": [0.46, -0.52]}, "HSE06": {"for_electrons": [0.71, -0.68]}}, "notes_on_the_results": {"doubts": ["In this stack, in r²SCAN+rVV10 a band edge at a face is past the Fermi level, so carriers have spilled into the film and fill its middle. ", "In this stack, the bottom face's electron barrier hardly rises from PBEsol to r²SCAN+rVV10, though the gap does, so electrons in the film probably pin it, and its value with HSE06's edges may be too high.", "The coarser k-mesh moves r²SCAN+rVV10's barriers by up to 0.20 eV (9% of its gap), so HSE06's difference from it there may not carry over to the usual one.", "The whole stack's exact exchange is on a halved mesh. "]}, "run_times": ["search for an interface's structure with the learned potential PET-MAD, 2 runs (35 atoms): 47 to 51 s each on 8 vCPUs (AMD EPYC).", "first relaxation of a capacitor with the learned potential PET-MAD (60 atoms): 18 s on 8 vCPUs (AMD EPYC).", "PBEsol single points of a capacitor, and of a crystal that repeats its film's middle, in Quantum ESPRESSO (60 atoms): 2,092 s on 32 vCPUs (AMD EPYC)."]}